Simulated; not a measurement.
{"material": "amorphous SiO₂/largely crystalline HfO₂ with an oxide layer of 75% Sn and 25% Al", "family": "dipole layers between amorphous silica and largely crystalline hafnia", "design": {"dopant": "Sn", "codopant": "Al", "share": 25}, "added_cations_1e14_per_cm2": {"Al": 1.81, "Sn": 5.44}, "method": "Learned potentials made this structure. NEP89 quenched the two films, and PET-MAD relaxed them, and then, with every mass set to 25 u, melted the middle of the stack at 5000 K, held it at 3200 K for 4.5 ps, cooled it to 1400 K in 9 ps and then to 100 K, and relaxed it. r²SCAN at 500 eV (PAW, Γ point, dipole correction) then relaxed it for up to 12 steps, towards 0.12 eV/Å. Atoms tagged 0 stayed where the potentials put them, and those tagged 2 moved as one body. The undoped stacks' and crystalline oxides' values were calculated beforehand in the DFT code, with the same PAW files. A threshold shift is the vacuum step of a blank, which is the same stack with a layer of HfO₂, less this stack's.", "check_against_measurements": "This method missed its check: for six elements, differences between mean shifts were 0.32 V off, where 0.25 was allowed and predicting no change gives 0.44. That supports a large change's direction, and not its size. The other quantities are unchecked. Measured with Al alone, in other stacks: +40 mV for each 10¹⁴/cm² (Suarez-Segovia et al., IEEE Electron Device Letters), and +0.12 V for 0.56 nm of its oxide (Zheng et al., IEEE Transactions on Electron Devices, 2022). No measured shift was compared for Sn.", "limits": "There is no silicon channel, gate metal or fixed charge, and the layer was put at the interface by hand. The potentials have no explicit long-range electrostatics. PET-MAD's energies favour large dipoles more than r²SCAN's do, so it probably exaggerates differences between layers. The slab's free faces can set its gap. The melt's height is fixed by an assumed volume for each oxide, which the added thickness mostly repeats.", "note": "This is one small glass. Its step scatters from glass to glass by 0.6 to 1.2 V, depending on the layer, so only the mean of many is a prediction. A state's shares are as the DFT code divides it among the atoms, and another division would give other shares.", "zero_of_the_shifts": "The blank only adds HfO₂ to HfO₂, which should shift nothing, yet its vacuum step lies 0.26 ± 0.05 V from that of the stack with no layer, for an unknown cause. So the zero of these shifts is unsure by about that much, and those from the blank were mostly more negative than the measured ones.", "threshold_shift_of_all_cells_V": {"mean": 0.015, "standard_error": 0.067, "cells": 117, "mean_from_the_stack_with_no_layer": 0.282}, "r2SCAN": {"vacuum_step_hafnia_less_silica_eV": -1.319, "slab_gap_eV": 3.444, "highest_filled_state_shares": {"O": 0.96, "Si": 0.0, "Hf": 0.04, "Sn": 0.0, "Al": 0.0}, "lowest_empty_state_shares": {"O": 0.56, "Si": 0.02, "Hf": 0.1, "Sn": 0.31, "Al": 0.01}, "threshold_shift_V": 0.585, "largest_force_left_eV_per_angstrom": 0.087, "dopants": {"Al": {"effective_coordination_number": 4.81, "oxygen_bond_angstrom": 1.849, "share_of_its_oxygens_on_Si": 0.2, "share_of_its_oxygens_on_Hf": 1.0}, "Sn": {"effective_coordination_number": 4.91, "oxygen_bond_angstrom": 2.031, "share_of_its_oxygens_on_Si": 0.18, "share_of_its_oxygens_on_Hf": 0.82}}, "Si_O_Si_bridges": 42, "oxygens_on_one_Si": 12, "O_O_bonds": 0}, "structure_from_the_learned_potentials": {"cell_angstrom": [10.5, 10.5, 29.0], "elements": "O O Si O O O O O O O Si O O O Si Si O O Si Si O O Si Si O O Si O Si Si O Si Si Si Si Si O Si Si O Si O Si O O O O O Si O O O O O O Si O O O O O O O Si O O Si O O O O O O Hf Hf Hf O O O Hf O O O O O Hf O O O Hf Hf Hf O O O Hf O O O O O Hf O O O O O O O Hf O O O O Hf O Hf O O Hf Hf O O O Hf O O O O O Hf O Hf Hf Hf Hf O Hf O O O Hf O Hf O O O O Sn Al O Sn O O O Al Sn O O O Sn O Sn O O Sn O", "tags": "10100010110100101111011010000011100011111111101011110000100000100001011122112221211122111112122221211212212122121111121221112222222111121112222111111111111111111111111", "positions_angstrom": [[8.64, 8.757, 9.974], [10.096, 2.97, 5.973], [2.222, 0.242, 11.111], [10.276, 7.886, 8.096], [8.275, 9.634, 7.452], [0.673, 5.413, 7.214], [8.232, 4.537, 10.379], [6.567, 9.819, 5.307], [1.174, 6.07, 9.546], [1.261, 0.348, 12.397], [7.968, 6.648, 6.322], [4.322, 2.708, 15.057], [10.433, 0.871, 7.517], [6.603, 4.826, 8.314], [6.358, 7.033, 12.018], [10.237, 1.318, 5.962], [4.618, 5.736, 18.208], [9.533, 9.465, 12.41], [0.002, 10.392, 13.317], [1.42, 4.776, 10.478], [8.426, 7.992, 5.466], [3.025, 1.635, 10.829], [7.897, 1.271, 13.784], [3.906, 7.888, 7.872], [3.416, 9.714, 11.392], [9.047, 0.356, 5.338], [1.273, 0.52, 8.348], [5.052, 3.951, 6.492], [8.095, 9.594, 5.84], [8.754, 8.41, 8.404], [5.886, 3.35, 10.4], [4.779, 9.335, 10.603], [3.04, 2.574, 9.501], [2.573, 0.771, 5.808], [4.541, 2.48, 6.943], [5.128, 10.182, 5.973], [5.702, 0.136, 10.223], [10.383, 6.089, 15.25], [9.126, 8.236, 11.454], [7.942, 7.369, 12.099], [6.667, 4.703, 9.96], [5.623, 8.388, 11.563], [0.862, 6.675, 12.497], [2.787, 4.094, 9.951], [1.626, 5.354, 11.97], [2.347, 10.496, 7.244], [9.534, 1.095, 13.772], [4.578, 6.407, 7.723], [9.298, 3.403, 9.915], [0.217, 3.686, 10.65], [6.09, 5.936, 10.841], [8.646, 1.916, 10.047], [7.896, 7.128, 7.891], [5.435, 1.147, 6.655], [3.135, 2.264, 6.147], [9.962, 4.317, 6.935], [10.296, 6.341, 13.65], [4.354, 2.448, 8.549], [2.32, 7.533, 7.633], [6.473, 6.124, 5.964], [8.878, 5.3, 6.211], [1.109, 0.936, 5.127], [4.243, 8.52, 9.313], [0.96, 6.769, 8.108], [9.624, 3.639, 8.382], [4.681, 8.892, 6.858], [5.628, 5.337, 7.115], [1.759, 2.055, 8.672], [3.78, 10.468, 5.049], [10.478, 7.368, 11.328], [7.571, 2.117, 15.102], [1.33, 10.268, 9.782], [5.791, 5.702, 21.941], [7.045, 2.2, 23.522], [8.113, 6.994, 17.474], [3.366, 4.16, 18.7], [8.514, 5.704, 22.127], [5.791, 2.201, 21.94], [5.753, 0.451, 23.897], [5.162, 6.196, 15.3], [5.752, 7.457, 23.896], [10.247, 2.603, 18.09], [2.051, 1.349, 18.974], [0.672, 4.704, 15.461], [0.499, 3.953, 23.889], [9.63, 7.452, 22.415], [2.899, 0.338, 16.986], [7.129, 3.854, 20.125], [9.808, 3.907, 20.32], [1.186, 1.567, 17.019], [6.656, 9.475, 15.436], [7.048, 9.199, 23.522], [4.42, 0.502, 20.214], [3.266, 2.203, 22.136], [5.794, 9.198, 21.939], [9.628, 3.952, 22.414], [0.499, 0.452, 23.889], [7.055, 7.618, 19.296], [8.515, 9.202, 22.128], [6.012, 4.577, 15.827], [8.903, 6.189, 15.84], [4.378, 7.455, 22.427], [0.286, 10.338, 17.358], [8.195, 7.451, 23.945], [2.94, 3.953, 23.949], [2.13, 6.132, 18.719], [5.752, 3.955, 23.897], [1.817, 3.918, 19.959], [8.193, 3.952, 23.941], [1.79, 9.201, 23.522], [2.194, 9.044, 19.057], [0.498, 7.452, 23.889], [8.472, 9.31, 15.94], [1.814, 1.898, 15.051], [6.004, 5.691, 19.768], [4.604, 4.09, 20.325], [0.591, 2.25, 19.922], [0.542, 5.696, 21.933], [3.384, 5.478, 14.664], [1.792, 5.7, 23.521], [7.047, 5.702, 23.522], [10.235, 7.467, 20.325], [7.019, 0.415, 19.777], [4.661, 9.301, 18.343], [9.629, 0.453, 22.416], [3.263, 9.205, 22.136], [2.939, 0.453, 23.951], [3.264, 5.704, 22.135], [0.538, 2.2, 21.934], [8.195, 0.451, 23.944], [4.38, 0.453, 22.428], [10.095, 0.418, 20.226], [6.141, 2.68, 16.33], [2.344, 8.3, 14.84], [5.994, 9.261, 19.854], [4.38, 3.955, 22.425], [7.112, 10.324, 13.739], [3.551, 7.536, 18.357], [6.404, 7.596, 16.269], [0.54, 9.198, 21.934], [8.512, 2.202, 22.128], [1.792, 2.202, 23.521], [2.938, 7.453, 23.95], [0.524, 5.65, 19.792], [7.384, 2.453, 17.91], [3.596, 7.54, 16.289], [9.677, 5.53, 18.326], [0.664, 7.478, 15.85], [8.573, 3.859, 18.61], [3.322, 0.037, 18.777], [4.606, 7.401, 20.244], [6.803, 1.662, 10.728], [7.331, 2.086, 12.526], [5.619, 0.543, 16.118], [7.196, 5.341, 18.136], [10.164, 9.049, 16.311], [0.192, 9.211, 19.372], [5.832, 6.681, 13.506], [3.718, 9.662, 14.369], [4.804, 2.653, 18.157], [6.023, 2.154, 19.743], [2.386, 3.391, 17.134], [2.476, 3.854, 15.189], [0.616, 9.667, 14.684], [2.021, 7.641, 13.07], [3.738, 0.856, 15.287], [9.661, 8.243, 17.919]]}, "structure_after_r2SCAN": {"cell_angstrom": [10.5, 10.5, 29.0], "elements": "O O Si O O O O O O O Si O O O Si Si O O Si Si O O Si Si O O Si O Si Si O Si Si Si Si Si O Si Si O Si O Si O O O O O Si O O O O O O Si O O O O O O O Si O O Si O O O O O O Hf Hf Hf O O O Hf O O O O O Hf O O O Hf Hf Hf O O O Hf O O O O O Hf O O O O O O O Hf O O O O Hf O Hf O O Hf Hf O O O Hf O O O O O Hf O Hf Hf Hf Hf O Hf O O O Hf O Hf O O O O Sn Al O Sn O O O Al Sn O O O Sn O Sn O O Sn O", "tags": "10100010110100101111011010000011100011111111101011110000100000100001011122112221211122111112122221211212212122121111121221112222222111121112222111111111111111111111111", "positions_angstrom": [[8.636, 8.752, 9.977], [10.096, 2.97, 5.973], [2.188, 0.255, 11.123], [10.276, 7.886, 8.096], [8.275, 9.634, 7.452], [0.673, 5.413, 7.214], [8.229, 4.574, 10.371], [6.567, 9.819, 5.307], [1.156, 6.081, 9.556], [1.211, 0.37, 12.404], [7.968, 6.648, 6.322], [4.25, 2.79, 15.148], [10.433, 0.871, 7.517], [6.603, 4.826, 8.314], [6.326, 7.042, 12.021], [10.237, 1.318, 5.962], [4.565, 5.816, 18.282], [9.483, 9.476, 12.426], [-0.06, 10.426, 13.325], [1.416, 4.797, 10.494], [8.426, 7.992, 5.466], [2.993, 1.65, 10.841], [7.822, 1.282, 13.821], [3.906, 7.888, 7.872], [3.385, 9.726, 11.398], [9.047, 0.356, 5.338], [1.273, 0.52, 8.348], [5.052, 3.951, 6.492], [8.095, 9.594, 5.84], [8.754, 8.41, 8.404], [5.884, 3.369, 10.407], [4.749, 9.344, 10.61], [3.031, 2.581, 9.502], [2.573, 0.771, 5.808], [4.541, 2.48, 6.943], [5.128, 10.182, 5.973], [5.676, 0.141, 10.219], [10.34, 6.154, 15.312], [9.103, 8.238, 11.466], [7.911, 7.372, 12.101], [6.66, 4.721, 9.959], [5.584, 8.398, 11.581], [0.85, 6.688, 12.538], [2.777, 4.1, 9.964], [1.622, 5.38, 11.989], [2.347, 10.496, 7.244], [9.46, 1.137, 13.746], [4.578, 6.407, 7.723], [9.292, 3.432, 9.92], [0.207, 3.711, 10.664], [6.069, 5.954, 10.832], [8.628, 1.951, 10.094], [7.896, 7.128, 7.891], [5.435, 1.147, 6.655], [3.135, 2.264, 6.147], [9.962, 4.317, 6.935], [10.296, 6.346, 13.701], [4.354, 2.448, 8.549], [2.32, 7.533, 7.633], [6.473, 6.124, 5.964], [8.878, 5.3, 6.211], [1.109, 0.936, 5.127], [4.226, 8.524, 9.316], [0.96, 6.769, 8.108], [9.624, 3.639, 8.382], [4.681, 8.892, 6.858], [5.628, 5.337, 7.115], [1.759, 2.058, 8.665], [3.78, 10.468, 5.049], [10.46, 7.375, 11.372], [7.503, 2.158, 15.126], [1.317, 10.278, 9.786], [5.724, 5.777, 22.026], [6.978, 2.275, 23.608], [8.072, 7.066, 17.547], [3.296, 4.254, 18.779], [8.447, 5.779, 22.213], [5.724, 2.275, 22.026], [5.686, 0.526, 23.982], [5.136, 6.251, 15.326], [5.685, 7.532, 23.982], [10.185, 2.65, 18.178], [1.991, 1.422, 19.056], [0.614, 4.768, 15.58], [0.432, 4.027, 23.974], [9.563, 7.527, 22.501], [2.848, 0.418, 17.062], [7.054, 3.908, 20.197], [9.732, 3.981, 20.402], [1.126, 1.639, 17.098], [6.614, 9.554, 15.573], [6.981, 9.274, 23.608], [4.348, 0.572, 20.293], [3.199, 2.278, 22.222], [5.727, 9.272, 22.024], [9.561, 4.027, 22.5], [0.432, 0.526, 23.975], [6.998, 7.704, 19.363], [8.448, 9.276, 22.214], [5.974, 4.648, 15.893], [8.855, 6.294, 15.888], [4.311, 7.53, 22.512], [0.258, 10.386, 17.426], [8.128, 7.525, 24.031], [2.873, 4.027, 24.034], [2.076, 6.22, 18.818], [5.685, 4.029, 23.983], [1.74, 4.0, 20.026], [8.126, 4.027, 24.026], [1.723, 9.276, 23.607], [2.144, 9.116, 19.125], [0.431, 7.527, 23.975], [8.41, 9.409, 16.119], [1.731, 1.967, 15.125], [5.939, 5.774, 19.847], [4.53, 4.17, 20.398], [0.53, 2.32, 20.008], [0.474, 5.771, 22.018], [3.326, 5.546, 14.784], [1.725, 5.775, 23.606], [6.98, 5.777, 23.607], [10.167, 7.544, 20.399], [6.94, 0.495, 19.85], [4.61, 9.378, 18.414], [9.562, 0.528, 22.502], [3.196, 9.28, 22.222], [2.872, 0.528, 24.037], [3.197, 5.779, 22.22], [0.471, 2.275, 22.02], [8.128, 0.526, 24.029], [4.312, 0.528, 22.513], [10.042, 0.479, 20.296], [6.094, 2.748, 16.381], [2.286, 8.364, 14.885], [5.926, 9.331, 19.94], [4.313, 4.029, 22.51], [7.084, 10.308, 13.849], [3.502, 7.611, 18.41], [6.359, 7.645, 16.317], [0.473, 9.272, 22.02], [8.444, 2.276, 22.213], [1.725, 2.277, 23.606], [2.871, 7.527, 24.035], [0.46, 5.732, 19.868], [7.342, 2.533, 17.945], [3.551, 7.632, 16.339], [9.625, 5.586, 18.392], [0.619, 7.548, 15.895], [8.509, 3.924, 18.695], [3.263, 0.112, 18.847], [4.55, 7.481, 20.314], [6.775, 1.673, 10.726], [7.176, 2.044, 12.565], [5.537, 0.63, 16.182], [7.148, 5.422, 18.232], [10.121, 9.111, 16.378], [0.146, 9.28, 19.437], [5.791, 6.671, 13.506], [3.588, 9.778, 14.389], [4.75, 2.734, 18.235], [5.939, 2.227, 19.822], [2.338, 3.467, 17.211], [2.406, 3.919, 15.261], [0.523, 9.72, 14.714], [1.987, 7.674, 13.126], [3.666, 0.938, 15.356], [9.656, 8.273, 17.984]]}, "run_times": ["melt and quench of 2 cells with the learned potential PET-MAD, 64 runs (167 atoms): 3,048 to 6,376 s each on 4 vCPUs (AMD EPYC, Intel Xeon).", "r²SCAN relaxation, 128 runs (167 atoms): 121 to 1,069 s each on 16 vCPUs (AMD EPYC, Intel Xeon).", "HSE06 single point, 2 runs (167 atoms): 649 to 962 s each on 16 vCPUs (Intel Xeon)."]}